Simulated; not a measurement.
{"formula": "Fe2As", "space_group": "P4/nmm", "property": "sound speeds, the Debye temperature, and rough estimates of the thermal conductivity", "method": {"name": "Christoffel's equation for sound, starting from the crystal as relaxed in vdW-DF3-opt2", "program": "VASP 6.6.1", "run_in": "vdW-DF3-opt2", "by_quantity": ["Debye temperature, longitudinal speed of sound, transverse speed of sound: vdW-DF3-opt2, from the elastic constants"], "in_general": "The elastic constants, from strained cells in the ground state's own method, give the speeds and the Debye temperature. Cahill's model gives the conductivity of a glass, and Slack's formula a rough one for the crystal, with no scattering calculated and the anharmonicity guessed from Poisson's ratio. In our test on 51 measured crystals, with r²SCAN's elastic constants, Slack's was typically off by a factor of 2.6, either way. The ground state's own program gives the stresses. Our own scripts fit the elastic constants to them, and apply the published formulas."}, "structure": {"origin_choice": 2, "cell": {"a": 3.591, "c": 5.809}, "sites": [["Fe", "2a", 0.75, 0.25, 0], ["Fe", "2c", 0.25, 0.25, 0.3268], ["As", "2c", 0.25, 0.25, 0.7329]], "relaxed_in": "vdW-DF3-opt2", "starting_structure": "a measured one from the Crystallography Open Database"}, "values": {"longitudinal_sound_speed_of_a_polycrystal_in_km/s": 5.05, "shear_sound_speed_of_a_polycrystal_in_km/s": 2.22, "Debye_mean_of_the_sound_speeds_in_km/s": 2.48, "highest_sound_speed_in_any_direction_in_km/s": 6.15, "lowest_sound_speed_in_any_direction_in_km/s": 1.68, "acoustic_impedance_of_a_polycrystal_in_MRayl": 41.8, "Debye_temperature_from_the_elastic_constants_in_K": 318, "least_lattice_thermal_conductivity_at_300_K_by_Cahill's_model_in_W/(m_K)": 0.88, "lattice_thermal_conductivity_at_300_K_by_Slack's_formula_in_W/(m_K)": null}, "notes_on_the_results": {"notes": ["Sound, from the elastic constants by VASP's vdW-DF3-opt2: in a polycrystal 5.05 km/s lengthwise and 2.22 in shear, from a bulk modulus of 156 GPa, a shear modulus of 40.8 GPa and a density of 8.27 g/cm³. Its acoustic impedance is 41.8 MRayl.", "The three waves' speeds in km/s are 5.00, 2.68 and 1.68 along a; 6.15, 1.68 and 1.68 along c. Over all directions they range from 1.68 to 6.15.", "Debye temperature: 318 K, from a mean speed of 2.48 km/s, which is over the single crystal's directions and weights the slowest waves most.", "Cahill's model gives 0.88 W/(m K) at 300 K for the conductivity that its lattice would have as a glass, which is roughly the least that it could have.", "In vdW-DF3-opt2 it is a metal, whose electrons carry and scatter heat, so Slack's estimate is left out."]}, "run_times": {"this_calculation": ["The learned potential PET-OMat, finite-difference Hessian to precondition DFT's relaxation, 5 runs (12 atoms): 11 to 14 s each on 4 vCPUs (Intel Xeon), summing to 61 s.", "VASP, vdW-DF3-opt2 relaxation in a fixed cell for the elastic constants, 5 runs (12 atoms, 1,280 k-points, spin-polarised): from 35 min (2 steps) to 4.0 h (4 steps) on 16 vCPUs, summing to 9.7 h.", "Together these used 156 vCPU-hours."]}}